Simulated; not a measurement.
{"material": "amorphous SiO₂/largely crystalline HfO₂ with an oxide layer of 75% Lu and 25% Ba", "family": "dipole layers between amorphous silica and largely crystalline hafnia", "design": {"dopant": "Lu", "codopant": "Ba", "share": 25}, "added_cations_1e14_per_cm2": {"Ba": 1.81, "Lu": 5.44}, "method": "Learned potentials made this structure. NEP89 quenched the two films, and PET-MAD relaxed them, and then, with every mass set to 25 u, melted the middle of the stack at 5000 K, held it at 3200 K for 4.5 ps, cooled it to 1400 K in 9 ps and then to 100 K, and relaxed it. r²SCAN at 500 eV (PAW, Γ point, dipole correction) then relaxed it for up to 12 steps, towards 0.12 eV/Å. Atoms tagged 0 stayed where the potentials put them, and those tagged 2 moved as one body. The undoped stacks' and crystalline oxides' values were calculated beforehand in the DFT code, with the same PAW files. A threshold shift is the vacuum step of a blank, which is the same stack with a layer of HfO₂, less this stack's.", "check_against_measurements": "This method missed its check: for six elements, differences between mean shifts were 0.32 V off, where 0.25 was allowed and predicting no change gives 0.44. That supports a large change's direction, and not its size. The other quantities are unchecked. No measured shift was compared for Ba. No measured shift was compared for Lu.", "limits": "There is no silicon channel, gate metal or fixed charge, and the layer was put at the interface by hand. The potentials have no explicit long-range electrostatics. PET-MAD's energies favour large dipoles more than r²SCAN's do, so it probably exaggerates differences between layers. The slab's free faces can set its gap. The melt's height is fixed by an assumed volume for each oxide, which the added thickness mostly repeats.", "note": "This is one small glass. Its step scatters from glass to glass by 0.6 to 1.2 V, depending on the layer, so only the mean of many is a prediction. A state's shares are as the DFT code divides it among the atoms, and another division would give other shares.", "zero_of_the_shifts": "The blank only adds HfO₂ to HfO₂, which should shift nothing, yet its vacuum step lies 0.26 ± 0.05 V from that of the stack with no layer, for an unknown cause. So the zero of these shifts is unsure by about that much, and those from the blank were mostly more negative than the measured ones.", "threshold_shift_of_all_cells_V": {"mean": -0.548, "standard_error": 0.073, "cells": 128, "mean_from_the_stack_with_no_layer": -0.284}, "r2SCAN": {"vacuum_step_hafnia_less_silica_eV": 0.623, "slab_gap_eV": 3.454, "highest_filled_state_shares": {"O": 0.89, "Si": 0.0, "Hf": 0.04, "Lu": 0.06, "Ba": 0.0}, "lowest_empty_state_shares": {"O": 0.73, "Si": 0.25, "Hf": 0.0, "Lu": 0.01, "Ba": 0.01}, "threshold_shift_V": -2.452, "largest_force_left_eV_per_angstrom": 0.091, "dopants": {"Ba": {"effective_coordination_number": 6.33, "oxygen_bond_angstrom": 2.784, "share_of_its_oxygens_on_Si": 0.6, "share_of_its_oxygens_on_Hf": 0.33}, "Lu": {"effective_coordination_number": 5.42, "oxygen_bond_angstrom": 2.197, "share_of_its_oxygens_on_Si": 0.34, "share_of_its_oxygens_on_Hf": 0.66}}, "Si_O_Si_bridges": 43, "oxygens_on_one_Si": 10, "O_O_bonds": 0}, "structure_from_the_learned_potentials": {"cell_angstrom": [10.5, 10.5, 29.0], "elements": "O O Si O O Si O O O O Si Si O Si O O Si Si Si O Si O O O Si Si O O O O Si Si O O O O Si O O O O O Si O Si Si O Si O O O O Si O O O O O O O O Si O Si Si Si O O Si O O O O O Hf O O O O O O Hf Hf Hf Hf O Hf Hf O O O O O O O Hf O Hf O O O O O O Hf O Hf Hf O O Hf O Hf O O O O O Hf Hf Hf O O Hf O O O Hf O O O Hf Hf O O Hf O O O O Hf Hf O O O Lu O O O Lu Lu O Lu O Lu O Ba O O Ba O Lu O", "tags": "1001110011011110011100101001010001101000000101000011000101100111111101012112212121111221111122222121122112221122212211111111222211122122121122221111111111111111111", "positions_angstrom": [[8.758, 2.976, 12.189], [4.109, 6.675, 7.37], [1.584, 4.051, 7.893], [8.856, 8.817, 12.225], [7.47, 5.069, 11.0], [1.118, 3.998, 10.997], [2.352, 7.379, 5.617], [8.678, 5.124, 7.51], [3.52, 1.989, 10.284], [8.811, 3.374, 9.588], [1.629, 8.667, 6.337], [8.78, 4.111, 11.027], [7.214, 4.292, 14.917], [1.572, 8.804, 9.573], [6.167, 9.04, 16.736], [1.655, 8.47, 7.964], [7.398, 9.168, 8.426], [3.281, 9.472, 14.43], [9.249, 9.582, 10.88], [5.219, 1.897, 12.411], [3.836, 0.393, 6.195], [2.869, 3.189, 7.425], [0.7, 7.321, 13.045], [0.127, 3.354, 7.729], [3.793, 5.138, 12.377], [7.943, 5.652, 6.146], [7.91, 9.407, 5.326], [0.049, 9.147, 9.999], [6.96, 10.434, 7.506], [2.089, 7.725, 10.695], [5.672, 6.67, 7.79], [6.789, 10.482, 5.885], [5.194, 10.15, 5.645], [2.58, 10.08, 9.774], [2.683, 9.057, 12.963], [5.534, 3.272, 6.551], [2.075, 7.659, 12.364], [0.074, 8.82, 5.849], [6.182, 8.06, 8.485], [6.534, 6.389, 6.458], [7.602, 4.289, 5.274], [2.514, 9.981, 5.943], [3.943, 3.288, 6.196], [5.264, 0.429, 10.125], [9.007, 8.393, 6.052], [5.9, 7.929, 15.572], [3.984, 0.674, 7.8], [2.973, 6.073, 6.364], [8.116, 2.613, 7.177], [3.692, 1.853, 5.441], [0.819, 2.489, 11.669], [1.672, 4.196, 9.512], [9.042, 3.619, 8.025], [3.614, 4.779, 5.542], [7.008, 1.477, 5.241], [4.829, 5.301, 11.15], [8.846, 6.849, 5.499], [3.262, 6.583, 12.829], [10.238, 4.846, 11.19], [8.65, 8.45, 7.65], [5.913, 5.393, 8.758], [3.757, 0.585, 9.386], [9.438, 0.668, 11.213], [9.898, 1.776, 12.291], [5.11, 1.943, 10.822], [6.043, 4.755, 10.24], [2.397, 4.346, 11.932], [5.946, 3.131, 10.119], [7.038, 2.917, 6.011], [7.908, 9.53, 9.909], [1.665, 5.462, 7.115], [4.683, 8.646, 14.605], [0.424, 6.146, 23.753], [2.111, 2.875, 14.83], [9.208, 0.862, 15.589], [8.064, 7.887, 21.744], [5.344, 0.892, 21.939], [1.589, 7.369, 17.616], [8.109, 2.636, 23.698], [3.925, 9.686, 20.139], [0.419, 2.646, 23.758], [5.26, 9.701, 18.388], [2.744, 7.815, 19.583], [0.113, 6.178, 18.424], [2.38, 4.141, 19.56], [0.417, 9.649, 23.759], [6.817, 4.387, 23.326], [8.284, 8.001, 19.643], [6.869, 9.401, 19.543], [7.186, 7.888, 14.56], [9.922, 6.064, 15.344], [6.955, 6.461, 19.385], [8.065, 4.385, 21.74], [8.109, 9.632, 23.704], [5.344, 4.392, 21.936], [1.566, 7.897, 23.33], [0.094, 0.894, 21.942], [2.561, 0.895, 19.607], [2.814, 7.903, 21.743], [0.942, 4.426, 17.961], [8.867, 4.922, 17.888], [8.064, 0.884, 21.746], [5.344, 7.895, 21.938], [9.675, 2.831, 16.043], [4.804, 2.63, 18.132], [0.092, 7.897, 21.943], [4.228, 2.643, 22.225], [6.815, 7.888, 23.329], [1.546, 9.678, 18.998], [2.438, 2.382, 18.03], [1.564, 0.897, 23.333], [8.114, 6.131, 23.699], [9.48, 2.641, 22.227], [6.269, 3.992, 18.611], [5.668, 2.64, 23.753], [2.86, 9.648, 23.703], [3.927, 2.599, 20.082], [1.18, 2.453, 20.031], [7.853, 4.586, 19.605], [0.676, 9.173, 17.139], [8.813, 4.584, 15.909], [8.845, 0.846, 17.721], [4.183, 7.986, 18.232], [7.996, 0.763, 19.51], [2.815, 4.395, 21.74], [2.865, 6.147, 23.694], [2.862, 2.65, 23.702], [9.482, 6.141, 22.227], [9.352, 6.142, 20.112], [5.36, 6.531, 16.157], [4.019, 6.23, 20.135], [9.478, 9.644, 22.23], [6.813, 0.887, 23.33], [9.59, 7.986, 18.064], [5.671, 6.141, 23.75], [4.232, 6.144, 22.221], [8.846, 2.688, 19.838], [0.094, 4.392, 21.942], [1.5, 6.095, 19.861], [3.879, 0.568, 17.917], [1.569, 4.394, 23.328], [4.227, 9.644, 22.228], [5.667, 9.64, 23.756], [2.815, 0.901, 21.746], [10.171, 1.209, 13.738], [5.2, 6.057, 18.278], [3.599, 0.566, 14.213], [2.307, 9.399, 15.722], [9.812, 9.352, 15.544], [2.679, 1.317, 16.148], [0.046, 2.432, 18.101], [4.282, 4.137, 13.527], [9.4, 7.786, 14.15], [9.289, 9.736, 20.16], [6.01, 2.723, 14.483], [4.758, 2.522, 16.147], [6.455, 9.809, 12.896], [0.703, 0.73, 16.812], [7.428, 1.08, 14.713], [2.625, 5.238, 15.73], [3.74, 4.518, 18.063], [2.866, 2.314, 13.091], [6.191, 1.21, 18.745]]}, "structure_after_r2SCAN": {"cell_angstrom": [10.5, 10.5, 29.0], "elements": "O O Si O O Si O O O O Si Si O Si O O Si Si Si O Si O O O Si Si O O O O Si Si O O O O Si O O O O O Si O Si Si O Si O O O O Si O O O O O O O O Si O Si Si Si O O Si O O O O O Hf O O O O O O Hf Hf Hf Hf O Hf Hf O O O O O O O Hf O Hf O O O O O O Hf O Hf Hf O O Hf O Hf O O O O O Hf Hf Hf O O Hf O O O Hf O O O Hf Hf O O Hf O O O O Hf Hf O O O Lu O O O Lu Lu O Lu O Lu O Ba O O Ba O Lu O", "tags": "1001110011011110011100101001010001101000000101000011000101100111111101012112212121111221111122222121122112221122212211111111222211122122121122221111111111111111111", "positions_angstrom": [[8.767, 3.093, 12.156], [4.109, 6.675, 7.37], [1.584, 4.051, 7.893], [8.903, 9.004, 12.162], [7.433, 5.146, 10.995], [1.082, 4.176, 10.956], [2.352, 7.379, 5.617], [8.678, 5.124, 7.51], [3.509, 2.062, 10.211], [8.779, 3.431, 9.581], [1.629, 8.667, 6.337], [8.758, 4.217, 10.996], [7.202, 4.531, 14.664], [1.55, 8.86, 9.549], [6.094, 9.291, 16.509], [1.655, 8.47, 7.964], [7.398, 9.168, 8.426], [3.223, 9.682, 14.246], [9.267, 9.738, 10.808], [5.24, 2.036, 12.331], [3.836, 0.393, 6.195], [2.869, 3.189, 7.425], [0.679, 7.392, 12.994], [0.127, 3.354, 7.729], [3.763, 5.322, 12.309], [7.943, 5.652, 6.146], [7.91, 9.407, 5.326], [0.033, 9.264, 9.908], [6.96, 10.434, 7.506], [2.035, 7.758, 10.637], [5.672, 6.67, 7.79], [6.789, 10.482, 5.885], [5.194, 10.15, 5.645], [2.556, 10.132, 9.752], [2.575, 9.229, 12.808], [5.534, 3.272, 6.551], [2.033, 7.778, 12.308], [0.074, 8.82, 5.849], [6.182, 8.06, 8.485], [6.534, 6.389, 6.458], [7.602, 4.289, 5.274], [2.514, 9.981, 5.943], [3.943, 3.288, 6.196], [5.244, 0.483, 10.108], [9.007, 8.393, 6.052], [5.833, 8.159, 15.369], [3.984, 0.674, 7.8], [2.973, 6.073, 6.364], [8.116, 2.613, 7.177], [3.692, 1.853, 5.441], [0.811, 2.661, 11.584], [1.68, 4.28, 9.482], [9.042, 3.619, 8.025], [3.614, 4.779, 5.542], [7.008, 1.477, 5.241], [4.789, 5.433, 11.068], [8.846, 6.849, 5.499], [3.276, 6.771, 12.774], [10.19, 5.005, 11.093], [8.65, 8.45, 7.65], [5.913, 5.393, 8.758], [3.738, 0.625, 9.384], [9.461, 0.836, 11.064], [9.914, 1.901, 12.197], [5.098, 2.019, 10.762], [6.018, 4.809, 10.245], [2.337, 4.594, 11.869], [5.933, 3.197, 10.059], [7.038, 2.917, 6.011], [7.9, 9.614, 9.877], [1.665, 5.462, 7.115], [4.641, 8.876, 14.374], [0.343, 6.449, 23.513], [2.012, 3.083, 14.654], [9.158, 1.078, 15.449], [7.984, 8.19, 21.504], [5.263, 1.195, 21.699], [1.528, 7.619, 17.395], [8.028, 2.938, 23.459], [3.861, 9.976, 19.901], [0.338, 2.949, 23.518], [5.187, 9.971, 18.168], [2.669, 8.091, 19.357], [0.031, 6.438, 18.192], [2.31, 4.43, 19.339], [0.336, 9.952, 23.52], [6.736, 4.689, 23.086], [8.209, 8.288, 19.419], [6.796, 9.683, 19.311], [7.14, 8.084, 14.384], [9.919, 6.304, 15.302], [6.891, 6.745, 19.128], [7.984, 4.687, 21.501], [8.028, 9.935, 23.465], [5.263, 4.694, 21.696], [1.486, 8.2, 23.09], [0.013, 1.197, 21.702], [2.496, 1.176, 19.396], [2.734, 8.206, 21.504], [0.881, 4.698, 17.73], [8.8, 5.131, 17.676], [7.984, 1.186, 21.506], [5.263, 8.198, 21.698], [9.639, 3.063, 15.81], [4.736, 2.902, 17.918], [0.011, 8.199, 21.704], [4.148, 2.945, 21.985], [6.734, 8.19, 23.089], [1.486, 9.936, 18.805], [2.353, 2.654, 17.804], [1.484, 1.199, 23.094], [8.033, 6.434, 23.459], [9.399, 2.944, 21.988], [6.199, 4.262, 18.378], [5.587, 2.943, 23.513], [2.779, 9.951, 23.464], [3.855, 2.888, 19.844], [1.118, 2.746, 19.818], [7.77, 4.868, 19.387], [0.616, 9.414, 16.982], [8.774, 4.793, 15.714], [8.74, 1.142, 17.505], [4.109, 8.262, 18.002], [7.906, 1.052, 19.306], [2.734, 4.698, 21.5], [2.784, 6.45, 23.454], [2.781, 2.953, 23.462], [9.401, 6.444, 21.987], [9.269, 6.425, 19.869], [5.276, 6.766, 15.93], [3.938, 6.506, 19.894], [9.397, 9.946, 21.991], [6.732, 1.19, 23.091], [9.53, 8.257, 17.852], [5.59, 6.443, 23.51], [4.151, 6.446, 21.982], [8.786, 2.972, 19.62], [0.013, 4.694, 21.702], [1.407, 6.381, 19.636], [3.805, 0.836, 17.703], [1.488, 4.697, 23.088], [4.146, 9.947, 21.989], [5.586, 9.943, 23.517], [2.734, 1.204, 21.507], [10.21, 1.297, 13.609], [5.127, 6.327, 18.056], [3.528, 0.766, 14.015], [2.26, 9.625, 15.539], [9.745, 9.576, 15.395], [2.598, 1.524, 15.974], [-0.03, 2.714, 17.914], [4.257, 4.28, 13.404], [9.353, 7.983, 14.074], [9.213, 10.031, 19.913], [5.992, 2.931, 14.337], [4.686, 2.741, 15.934], [6.486, 10.022, 12.773], [0.619, 0.968, 16.642], [7.404, 1.281, 14.519], [2.49, 5.466, 15.579], [3.664, 4.789, 17.833], [2.832, 2.517, 12.972], [6.106, 1.483, 18.536]]}, "run_times": ["melt and quench of 2 cells with the learned potential PET-MAD, 64 runs (163 atoms): 1,997 to 6,034 s each on 4 vCPUs (AMD EPYC, Intel Xeon).", "r²SCAN relaxation, 128 runs (163 atoms): 150 to 2,032 s each on 16 vCPUs (AMD EPYC, Intel Xeon).", "HSE06 single point, 4 runs (163 atoms): 460 to 1,134 s each on 16 vCPUs (AMD EPYC, Intel Xeon)."]}